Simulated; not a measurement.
{"material": "amorphous SiO₂/largely crystalline HfO₂ with an oxide layer of 50% Ca and 50% Nb, at 3.6×10¹⁴ cations/cm²", "family": "thinner and thicker dipole layers between amorphous silica and largely crystalline hafnia", "design": {"dopant": "Ca", "codopant": "Nb", "share": 50, "cations": 4}, "added_cations_1e14_per_cm2": {"Ca": 1.81, "Nb": 1.81}, "method": "Learned potentials made this structure. NEP89 quenched the two films, and PET-MAD relaxed them, and then, with every mass set to 25 u, melted the middle of the stack at 5000 K, held it at 3200 K for 4.5 ps, cooled it to 1400 K in 9 ps and then to 100 K, and relaxed it. r²SCAN at 500 eV (PAW, Γ point, dipole correction) then relaxed it for up to 12 steps, towards 0.12 eV/Å. Atoms tagged 0 stayed where the potentials put them, and those tagged 2 moved as one body. The undoped stacks' and crystalline oxides' values were calculated beforehand in the DFT code, with the same PAW files. A threshold shift is the vacuum step of a blank, which is the same stack with a layer of HfO₂, less this stack's. The blank's layer has as many cations as this one. What HSE06 adds to the blank is taken from a blank with eight. No cell was tested for whether bonds still join the silica to the hafnia.", "check_against_measurements": "At this dose the method failed its check. With La, Al and Y, mean shifts from the blank were 0.165 V off, where predicting no shift gives 0.166, though the three came out in the measured order. From the stack with no layer, which wasn't the check's zero, they were 0.05 V off. The measured values were interpolated or scaled from other doses, and the other elements and quantities are unchecked at this one. No measured shift was compared for Ca. No measured shift was compared for Nb.", "limits": "There is no silicon channel, gate metal or fixed charge, and the layer was put at the interface by hand. The potentials have no explicit long-range electrostatics. PET-MAD's energies favour large dipoles more than r²SCAN's do, so it probably exaggerates differences between layers. The slab's free faces can set its gap. The melt's height is fixed by an assumed volume for each oxide, which the added thickness mostly repeats.", "note": "This is one small glass. Its step scatters from glass to glass by 0.6 to 1.2 V, depending on the layer, so only the mean of many is a prediction. A state's shares are as the DFT code divides it among the atoms, and another division would give other shares.", "zero_of_the_shifts": "The blank only adds HfO₂ to HfO₂, which should shift nothing, yet its vacuum step lies 0.21 ± 0.05 V from that of the stack with no layer, for an unknown cause. So the zero of these shifts is unsure by about that much, and those from the blank were mostly more negative than the measured ones.", "threshold_shift_of_all_cells_V": {"mean": -0.224, "standard_error": 0.067, "cells": 128, "mean_from_the_stack_with_no_layer": -0.011}, "r2SCAN": {"vacuum_step_hafnia_less_silica_eV": -1.135, "slab_gap_eV": 3.887, "highest_filled_state_shares": {"O": 0.95, "Si": 0.0, "Hf": 0.04, "Ca": 0.0, "Nb": 0.0}, "lowest_empty_state_shares": {"O": 0.34, "Si": 0.01, "Hf": 0.09, "Ca": 0.01, "Nb": 0.55}, "threshold_shift_V": -0.744, "largest_force_left_eV_per_angstrom": 0.103, "dopants": {"Ca": {"effective_coordination_number": 4.03, "oxygen_bond_angstrom": 2.313, "share_of_its_oxygens_on_Si": 0.8, "share_of_its_oxygens_on_Hf": 0.4}, "Nb": {"effective_coordination_number": 4.16, "oxygen_bond_angstrom": 1.898, "share_of_its_oxygens_on_Si": 0.3, "share_of_its_oxygens_on_Hf": 0.7}}, "Si_O_Si_bridges": 44, "oxygens_on_one_Si": 8, "O_O_bonds": 0}, "structure_from_the_learned_potentials": {"cell_angstrom": [10.5, 10.5, 28.0], "elements": "O Si Si O O Si Si O O Si O O O O O O Si Si O O O O O Si O O O O O Si O O Si Si Si O O O O O Si O Si O O Si O Si O O O O O O Si Si Si O Si O Si O O O O O Si Si Si O O O O O Hf O O O O O Hf O Hf O Hf O O O O Hf O O O O O Hf O Hf Hf O Hf O O Hf Hf O O O O Hf O O Hf O O Hf Hf O Hf Hf O Hf Hf O O O Hf O O O O Hf O Hf O O Hf Hf O O O O O O Ca O O O O Nb Nb O Ca O O", "tags": "10001001011011011111001100001111101001110010110010011001110010110010011122221221212122121122222112222121121211221221121211111121211221122211111111111111111", "positions_angstrom": [[2.137, 3.216, 10.678], [0.858, 0.258, 6.69], [0.683, 7.931, 6.342], [0.767, 7.976, 7.972], [7.601, 3.244, 13.45], [5.648, 7.048, 6.597], [1.409, 3.101, 6.755], [5.821, 8.428, 12.014], [6.904, 7.275, 5.544], [1.658, 0.24, 12.083], [0.169, 9.946, 12.27], [8.52, 2.298, 8.218], [3.796, 1.544, 9.46], [2.902, 9.834, 12.603], [2.857, 6.079, 8.062], [9.948, 1.04, 15.371], [2.606, 5.905, 12.389], [4.976, 1.589, 10.606], [9.048, 7.643, 11.577], [1.593, 10.402, 14.666], [10.346, 3.455, 6.497], [1.143, 9.414, 5.808], [2.101, 1.726, 12.818], [9.446, 9.266, 11.364], [4.306, 6.373, 5.941], [8.108, 4.556, 6.996], [7.948, 8.412, 7.629], [8.141, 2.042, 5.744], [8.008, 10.005, 11.609], [7.65, 2.62, 9.57], [8.85, 5.168, 11.985], [2.165, 8.391, 9.799], [5.221, 7.033, 11.432], [8.178, 8.204, 6.008], [6.439, 9.677, 11.214], [1.36, 10.481, 8.213], [1.685, 6.778, 5.814], [1.587, 0.732, 10.505], [6.453, 9.331, 9.634], [10.012, 8.667, 15.251], [8.206, 0.493, 6.298], [6.148, 6.028, 7.745], [8.836, 3.531, 12.339], [6.993, 0.261, 7.393], [2.699, 4.315, 12.965], [0.212, 10.106, 15.413], [1.627, 2.932, 8.342], [8.802, 3.104, 6.821], [10.014, 9.386, 9.852], [5.395, 8.51, 7.326], [6.852, 3.969, 9.247], [8.528, 2.755, 10.919], [4.456, 7.138, 9.988], [9.749, 0.4, 6.812], [2.838, 5.842, 6.468], [2.22, 2.021, 9.6], [8.216, 6.286, 10.984], [6.62, 6.219, 11.249], [6.639, 9.308, 8.061], [1.596, 1.596, 6.122], [2.883, 2.996, 12.076], [2.412, 4.269, 6.182], [5.327, 0.302, 11.529], [6.393, 1.655, 9.826], [9.667, 7.594, 5.819], [8.064, 9.692, 5.303], [2.885, 6.889, 9.564], [0.899, 9.18, 9.063], [7.376, 5.182, 8.313], [8.375, 6.02, 9.37], [10.204, 3.181, 12.999], [2.282, 5.954, 10.759], [4.458, 6.59, 20.885], [4.128, 8.34, 22.696], [2.979, 10.09, 22.27], [6.937, 4.84, 22.65], [5.8, 4.726, 18.86], [9.381, 8.343, 22.693], [6.979, 10.094, 20.691], [0.698, 3.146, 16.987], [0.316, 1.34, 21.164], [0.594, 4.828, 19.011], [5.572, 4.84, 21.172], [6.026, 4.753, 15.468], [2.982, 3.09, 22.268], [1.684, 4.846, 22.646], [4.174, 6.416, 12.49], [6.985, 6.584, 20.689], [9.007, 4.805, 15.288], [7.185, 10.073, 18.607], [4.455, 3.09, 20.877], [4.454, 10.093, 20.886], [9.707, 6.594, 20.88], [1.683, 1.34, 22.636], [9.38, 4.846, 22.697], [2.05, 10.108, 18.554], [3.371, 6.573, 16.935], [8.235, 6.591, 22.273], [5.57, 1.343, 21.175], [9.378, 1.336, 22.692], [8.234, 3.092, 22.278], [5.844, 10.054, 17.105], [1.73, 3.094, 20.684], [2.085, 3.134, 18.505], [4.595, 5.003, 17.202], [6.986, 3.091, 20.692], [3.297, 10.11, 16.795], [9.706, 3.094, 20.888], [3.122, 8.374, 18.697], [9.762, 1.359, 17.47], [9.7, 10.091, 20.875], [6.939, 8.34, 22.642], [9.792, 4.906, 17.367], [1.73, 10.088, 20.683], [1.734, 6.59, 20.684], [7.188, 3.017, 18.583], [7.208, 6.618, 18.589], [4.124, 1.345, 22.696], [4.592, 8.346, 17.227], [2.982, 6.59, 22.271], [3.14, 1.339, 18.632], [4.638, 1.3, 17.121], [1.988, 6.586, 18.518], [3.626, 3.174, 16.93], [3.126, 4.87, 18.75], [0.618, 1.331, 18.997], [0.321, 4.845, 21.169], [1.51, 6.615, 13.263], [1.687, 8.342, 22.64], [8.328, 4.807, 18.777], [8.322, 8.32, 18.922], [8.234, 10.09, 22.272], [6.936, 1.345, 22.651], [9.745, 8.278, 17.442], [5.807, 8.365, 19.048], [4.127, 4.836, 22.691], [0.32, 8.344, 21.165], [5.568, 8.342, 21.172], [8.614, 6.642, 17.087], [8.343, 1.384, 18.927], [5.862, 6.725, 17.121], [0.652, 10.07, 17.043], [8.692, 10.093, 17.232], [0.592, 8.349, 19.005], [0.936, 2.69, 14.648], [6.309, 2.572, 16.717], [4.384, 8.541, 15.081], [4.447, 2.666, 11.719], [0.588, 6.554, 17.051], [7.454, 3.686, 15.299], [3.496, 10.009, 14.52], [8.641, 3.063, 16.988], [10.02, 6.654, 13.974], [5.786, 1.4, 18.984], [4.443, 1.001, 14.952]]}, "structure_after_r2SCAN": {"cell_angstrom": [10.5, 10.5, 28.0], "elements": "O Si Si O O Si Si O O Si O O O O O O Si Si O O O O O Si O O O O O Si O O Si Si Si O O O O O Si O Si O O Si O Si O O O O O O Si Si Si O Si O Si O O O O O Si Si Si O O O O O Hf O O O O O Hf O Hf O Hf O O O O Hf O O O O O Hf O Hf Hf O Hf O O Hf Hf O O O O Hf O O Hf O O Hf Hf O Hf Hf O Hf Hf O O O Hf O O O O Hf O Hf O O Hf Hf O O O O O O Ca O O O O Nb Nb O Ca O O", "tags": "10001001011011011111001100001111101001110010110010011001110010110010011122221221212122121122222112222121121211221221121211111121211221122211111111111111111", "positions_angstrom": [[2.165, 3.279, 10.651], [0.858, 0.258, 6.69], [0.683, 7.931, 6.342], [0.767, 7.976, 7.972], [7.43, 3.21, 13.152], [5.648, 7.048, 6.597], [1.409, 3.101, 6.755], [5.774, 8.439, 11.999], [6.904, 7.275, 5.544], [1.518, 0.311, 12.025], [0.033, 10.024, 12.188], [8.52, 2.298, 8.218], [3.758, 1.529, 9.499], [2.765, 9.835, 12.378], [2.857, 6.079, 8.062], [9.656, 1.053, 14.993], [2.576, 5.933, 12.364], [4.959, 1.615, 10.616], [8.983, 7.673, 11.505], [1.332, 10.448, 14.328], [10.346, 3.455, 6.497], [1.143, 9.414, 5.808], [2.083, 1.766, 12.73], [9.364, 9.291, 11.29], [4.306, 6.373, 5.941], [8.108, 4.556, 6.996], [7.948, 8.412, 7.629], [8.141, 2.042, 5.744], [7.943, 10.034, 11.564], [7.65, 2.618, 9.56], [8.811, 5.19, 11.901], [2.156, 8.403, 9.8], [5.189, 7.044, 11.407], [8.178, 8.204, 6.008], [6.38, 9.691, 11.202], [1.36, 10.481, 8.213], [1.685, 6.778, 5.814], [1.434, 0.833, 10.463], [6.41, 9.337, 9.624], [9.714, 8.683, 14.862], [8.206, 0.493, 6.298], [6.148, 6.028, 7.745], [8.797, 3.559, 12.254], [6.993, 0.261, 7.393], [2.672, 4.35, 12.953], [-0.086, 10.124, 15.015], [1.627, 2.932, 8.342], [8.802, 3.104, 6.821], [9.979, 9.384, 9.796], [5.395, 8.51, 7.326], [6.852, 3.969, 9.247], [8.617, 2.748, 10.84], [4.433, 7.154, 9.966], [9.749, 0.4, 6.812], [2.838, 5.842, 6.468], [2.194, 2.055, 9.607], [8.175, 6.316, 10.926], [6.584, 6.237, 11.196], [6.639, 9.308, 8.061], [1.596, 1.596, 6.122], [2.893, 3.048, 12.05], [2.412, 4.269, 6.182], [5.286, 0.322, 11.532], [6.383, 1.672, 9.844], [9.667, 7.594, 5.819], [8.064, 9.692, 5.303], [2.867, 6.899, 9.552], [0.899, 9.18, 9.063], [7.376, 5.182, 8.313], [8.367, 6.048, 9.324], [10.138, 3.32, 13.021], [2.256, 5.963, 10.736], [4.03, 6.577, 20.495], [3.7, 8.327, 22.306], [2.552, 10.077, 21.88], [6.509, 4.827, 22.259], [5.373, 4.708, 18.476], [8.953, 8.33, 22.303], [6.552, 10.08, 20.3], [0.26, 3.139, 16.669], [-0.112, 1.327, 20.773], [0.18, 4.853, 18.626], [5.145, 4.826, 20.781], [5.57, 4.727, 15.024], [2.555, 3.077, 21.877], [1.257, 4.832, 22.256], [4.149, 6.415, 12.459], [6.558, 6.571, 20.298], [8.527, 4.89, 14.978], [6.808, 10.073, 18.228], [4.028, 3.077, 20.487], [4.026, 10.08, 20.495], [9.279, 6.581, 20.49], [1.255, 1.327, 22.246], [8.952, 4.832, 22.306], [1.653, 10.089, 18.184], [2.975, 6.55, 16.554], [7.808, 6.578, 21.883], [5.143, 1.329, 20.784], [8.95, 1.323, 22.301], [7.806, 3.078, 21.888], [5.449, 10.052, 16.772], [1.302, 3.081, 20.293], [1.67, 3.12, 18.149], [4.19, 4.968, 16.793], [6.558, 3.078, 20.302], [2.925, 10.078, 16.429], [9.278, 3.081, 20.498], [2.708, 8.348, 18.328], [9.363, 1.354, 17.069], [9.272, 10.077, 20.485], [6.511, 8.327, 22.252], [9.365, 4.894, 16.996], [1.302, 10.074, 20.292], [1.307, 6.577, 20.293], [6.777, 3.018, 18.215], [6.806, 6.617, 18.214], [3.697, 1.332, 22.305], [4.216, 8.306, 16.891], [2.554, 6.576, 21.881], [2.729, 1.326, 18.265], [4.255, 1.304, 16.788], [1.57, 6.565, 18.107], [3.126, 3.141, 16.495], [2.714, 4.849, 18.349], [0.203, 1.305, 18.613], [-0.107, 4.831, 20.778], [1.48, 6.664, 13.215], [1.259, 8.329, 22.25], [7.912, 4.794, 18.4], [7.924, 8.334, 18.538], [7.806, 10.077, 21.882], [6.508, 1.332, 22.26], [9.345, 8.294, 17.044], [5.412, 8.335, 18.664], [3.699, 4.823, 22.3], [-0.108, 8.331, 20.775], [5.14, 8.328, 20.781], [8.223, 6.659, 16.748], [7.94, 1.379, 18.526], [5.466, 6.676, 16.745], [0.285, 10.072, 16.662], [8.293, 10.091, 16.82], [0.18, 8.32, 18.596], [0.936, 2.629, 14.54], [5.847, 2.644, 16.394], [4.164, 8.505, 14.781], [4.459, 2.721, 11.713], [0.192, 6.516, 16.589], [7.052, 3.716, 14.946], [3.277, 9.983, 14.273], [8.214, 3.052, 16.591], [9.943, 6.581, 13.85], [5.378, 1.4, 18.618], [4.208, 0.997, 14.667]]}, "run_times": ["melt and quench of 2 cells with the learned potential PET-MAD, 64 runs (155 atoms): 2,238 to 5,243 s each on 4 vCPUs (AMD EPYC, Intel Xeon).", "r²SCAN relaxation, 128 runs (155 atoms): 98 to 640 s each on 16 vCPUs (AMD EPYC, Intel Xeon).", "HSE06 single point, 4 runs (155 atoms): 400 to 647 s each on 16 vCPUs (AMD EPYC)."]}